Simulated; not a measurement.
{"formula": "Fe4Zn5", "space_group": "I4/mmm", "property": "magnetic moments under pressure", "method": {"name": "r²SCAN, from cells of slightly less and more volume with the shape and atoms relaxed, at 0 K", "program": "dft", "known_error": "In our tests of r²SCAN on three strongly magnetic metals, the net moment's fall with pressure was within 12% of the measured one in two of them, but three times too small in YFe₂, and in 29 crystals whose d ln m/d ln V was 1 or more, another meta-GGA found no magnetic order in half, and typically differed by a factor of two in the rest."}, "notes": ["The remaining notes are on the crystal's structure and ground state.", "r²SCAN puts the magnetic metals Cr, Fe and Co too low in energy beside many of their compounds, so one that has been made can seem unstable, most of all where that element is among its competing phases.", "r²SCAN can give a metal moments that are too large, or that the real one lacks, and can choose the wrong order."], "structure": {"cell": {"a": 8.429, "c": 3.249}, "sites": [["Fe", "8i", 0.3411, 0, 0], ["Zn", "2a", 0, 0, 0], ["Zn", "8h", 0.3314, 0.3314, 0]], "relaxed_in": "r²SCAN", "starting_structure": "a calculated one from the Open Quantum Materials Database"}, "values": {"log_moment_slope_with_log_volume": 0.58, "hydrostatic_bulk_modulus_GPa": 124}, "ground_state": {"method": "r²SCAN", "program": "dft", "energy_above_hull_meV_per_atom": 13, "magnetic_order": "ferromagnetic"}, "notes_on_the_results": {"notes": ["With 2% less and more volume (steps of 0.02 in ln V), and the shape and atoms relaxed, in the same magnetic order, the pressure changes by +2.60 and −2.37 GPa, which is a bulk modulus of 124 GPa. Each 1% of volume changes a by 0.32% and c by 0.36%.", "The integral of the spin density's size, which is 1.37 μB per atom, changes by −1.18% when squeezed and by +1.13% when stretched, so d ln m/d ln V is 0.58. The net moment changes by −0.125 and +0.116 μB per formula unit."]}, "run_times": {"this_property": ["r²SCAN relaxation in a fixed cell, 5 runs (9 atoms, 1,029 k-points, spin-polarised): from 16 s (1 step) to 23 s (4 steps) on 16 vCPUs (AMD EPYC), summing to 99 s."]}}